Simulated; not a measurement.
{"formula": "RbAsBr4", "space_group": "Cmcm", "property": "spin–orbit splittings at the band edges", "method": {"name": "r²SCAN with spin–orbit coupling", "program": "dft", "known_error": "In our tests on 11 semiconductors with no atom heavier than tellurium, r²SCAN's split-off energies were typically 5% under the measured ones (in Carrier and Wei, arXiv:cond-mat/0403409), while its gaps are usually too narrow, and its spin splittings have had only one test against measurement (Sakano et al., arXiv:1205.3005)."}, "notes": ["The bands, and so the gap, were made self-consistent with spin–orbit coupling, with no atom moved.", "The crystal has an inversion, which with time reversal keeps every level twofold, so no band's spins are split.", "Coordinates of k are in the reciprocal axes of the conventional cell."], "caution": "The crystal's structure or ground state is in some doubt; see the notes after the results.", "values": {"r²SCAN_gap_without_the_coupling_eV": 0.73, "r²SCAN_gap_with_the_coupling_eV": 0.69, "valence_top_at": "near k = (0.5, 0.5, 0.25)", "conduction_bottom_at": "zone-boundary point k = (0.5, 0.5, 0)", "valence_spin_splitting_meV": 0, "valence_spin_splitting_coefficient_α_eV_Å": 0, "conduction_spin_splitting_meV": 0, "conduction_spin_splitting_coefficient_α_eV_Å": 0}, "structure": {"cell": {"a": 5.27, "b": 20.567, "c": 7.46}, "sites": [["Rb", "4c", 0, 0.4128, 0.25], ["As", "4c", 0, 0.1072, 0.25], ["Br", "4a", 0, 0, 0], ["Br", "4c", 0, 0.591, 0.25], ["Br", "8f", 0, 0.1844, 0.0036]], "relaxed_in": "r²SCAN+rVV10", "starting_structure": "a calculated one from the Alexandria database"}, "ground_state": {"method": "r²SCAN+rVV10", "program": "dft", "energy_above_hull_meV_per_atom": 54, "magnetic_order": "none"}, "notes_on_the_results": {"notes": ["Without the coupling, neither edge is a threefold level that lies clear of the other bands, so no split-off energy is given.", "The remaining notes are on the crystal's structure and ground state.", "At its size, the gap in r²SCAN+rVV10 is typically 20 to 40% too narrow, by our tests, and can be under half the real one."]}, "run_times": {"this_property": ["r²SCAN single point, 2 runs (12 atoms): 18 s (36 k-points) and 21 s (135 k-points) on 4 vCPUs (Intel Xeon).", "r²SCAN single point with band energies (12 atoms, 36 k-points, bands at 50 k-points): 6 s on 16 vCPUs (Intel Xeon).", "r²SCAN single point with band energies, 4 runs (12 atoms, 36 k-points): from 17 s (bands at 13 k-points) to 19 s (bands at 8 k-points) on 4 vCPUs (Intel Xeon), summing to 73 s.", "r²SCAN+SOC single point with band energies (12 atoms, 36 k-points, with a search for the band edges over many further k-points): 19 s on 16 vCPUs (Intel Xeon).", "Together these used 14 vCPU-minutes."]}}